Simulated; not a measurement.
{"formula": "Sr2ScCrO6", "space_group": "C2/m", "property": "refractive index and optical absorption", "method": {"name": "r²SCAN+U by independent particles, moved to HSE06's gap, without excitons, local fields, phonons or spin–orbit coupling", "program": "dft", "known_error": "We have no test on magnets, and in our tests on 54 other crystals with direct gaps over 1.2 eV, it missed the refractive index measured below the gap by 3% on average."}, "notes": ["HSE06 can hold up moments and open a false gap in a compound that is really a metal, as many with one d electron or a mixed valence are.", "The onsets share the error of HSE06's gap. In our tests on 44 magnetic insulators of 3d metals, HSE06 missed the measured gap, mostly an edge of absorption, by 0.7 eV on average, and was usually too wide.", "The remaining notes are on the crystal's structure and ground state.", "r²SCAN+U can choose the wrong magnetic order, or give one to a crystal that really has none.", "With a U, an order of the d orbitals can distort a crystal far more than it really does."], "caution": "Some of these results are doubtful; see the notes after them.", "structure": {"cell": {"a": 9.546, "b": 5.569, "c": 5.582, "beta": 125.64}, "sites": [["Sr", "4i", 0.2491, 0, 0.7481], ["Sc", "2a", 0, 0, 0], ["Cr", "2d", 0, 0.5, 0.5], ["O", "4i", 0.2668, 0, 0.2307], ["O", "8j", 0.018, 0.2607, 0.2799]], "relaxed_in": "r²SCAN+U (U = 1 eV on Cr)", "starting_structure": "a calculated one from the Alexandria database"}, "values": {"refractive_index_at_long_wavelengths": 2.64, "electronic_permittivity": 6.97, "refractive_index_at_589_nm": 2.22, "refractive_index_at_589_nm_by_polarisation": {"at 15° from c": 2.0, "along b": 2.04, "at 51° from a": 2.57}, "birefringence_at_long_wavelengths": 0.206, "birefringence_at_589_nm": 0.565, "abbe_number": null, "onset_of_direct_absorption_at_1_per_μm_eV": 1.61, "onset_above_band_gap_eV": 0.24, "onset_of_direct_absorption_at_10_per_μm_eV": 1.63, "direct_absorption_at_589_nm_per_μm": 12, "efficiency_of_an_ideal_solar_cell_0.5_μm_thick_by_direct_absorption_percent": 24.6}, "ground_state": {"method": "r²SCAN+U", "program": "dft", "energy_above_hull_meV_per_atom": 60, "magnetic_order": "ferromagnetic"}, "notes_on_the_results": {"notes": ["Every transition is moved up by 1.08 eV, which makes the least direct gap 1.61 eV, as in HSE06. The band gap in HSE06 is 1.37 eV, and without a phonon or the flip of a spin nothing is absorbed between the two.", "The transition across r²SCAN+U's least direct gap, at Γ, is forbidden or nearly so: its Kane energy 2|p|²/m is under 0.01 eV. The first transition at that point whose mean Kane energy is 1 eV or more lies 2.32 eV higher. But absorption is strong just above that gap, so the transition across the least direct gap doesn't describe the edge.", "Up to 9 eV, the mean ε₂, smoothed by 0.1 eV, has 5 peaks, of which the lowest in energy and the most prominent are 9.4 at 1.7 eV, 5.7 at 3.0 eV, 4.0 at 6.1 eV and 5.2 at 7.8 eV.", "Light of 589 nm lies above the direct gap, so the index there is the real part of a complex one, which we haven't tested and which can change fast with the wavelength. The mean index rises by 0.4428 from 656 to 486 nm, for an Abbe number of 2.8, which doesn't count, since the crystal absorbs at or near those wavelengths.", "Sunlight (AM1.5G) offers 34.0 mA/cm² above the band gap of 1.37 eV, of which a film 500 nm thick on a mirror, with no reflection at its front, absorbs 25.0 by direct transitions. With only the radiative loss of a perfect absorber with that gap, a film's efficiency would be 24.6%. That is as uncertain as the absorption near the edge.", "The shift exceeds the gap that it corrects, so the strength of the absorption near the edge is uncertain. Where that absorption is strong, the index is uncertain too, even at long wavelengths. In a magnet one shift for all transitions is crude, and those within an ion's own shell, which colour many such crystals, are missing.", "The remaining notes are on the crystal's structure and ground state.", "The crystal's relaxation began in space group Fm-3m with 10 atoms in the primitive cell, and didn't keep that symmetry.", "In our tests on oxides of tetravalent or pentavalent Cr, so narrow a gap in r²SCAN with a U was typically a quarter of HSE06's. So it may be several times too narrow, though the only one that we could set against measurement was too wide."]}, "run_times": {"this_property": ["HSE06 single point with band energies (10 atoms, 4×4×4 k-mesh, bands at 4 k-points, spin-polarised): 30 s on 16 vCPUs (AMD EPYC).", "r²SCAN+U single point with independent-particle optics (10 atoms, 300 k-points, 150-point k-mesh for the optics, 89 bands, k·p interpolation between the k-points, spin-polarised): 30 s on 16 vCPUs (AMD EPYC).", "r²SCAN+U single point with independent-particle optics (10 atoms, 300 k-points, 1 k-point for the optics, 34 empty bands, spin-polarised): 33 s on 16 vCPUs (AMD EPYC).", "Together these used 25 vCPU-minutes."]}}